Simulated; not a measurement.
{"formula": "MnNi12Cu3", "space_group": "P4/mmm", "property": "electric field gradients and quadrupole couplings", "method": {"name": "r²SCAN", "program": "our DFT code", "known_error": "In our tests on 74 crystals, none a known magnet or with a U, 83 quadrupole couplings lay typically 10% from the measured ones, but small ones can be far off, and in four salts with nearly degenerate d orbitals Fe's Mössbauer splittings were mostly 1.6 to 3 times too large."}, "notes": ["The gradients are for atoms at rest. Vzz is the tensor's principal value of largest size. A coupling is the size of eQVzz/h, for the isotope's tabulated quadrupole moment Q (Stone, IAEA, INDC(NDS)-0833, 2021). A site's number counts its element's sites in the structure's order.", "The gradients are those of the magnetic state, whose order, uneven filling of the orbitals or slight distortion can give a site a gradient or an asymmetry that the structure's symmetry forbids. Where it makes a site's atoms differ, the largest is given. An NQR line leaves out the hyperfine field of that order, which would split it.", "The remaining notes are on the crystal's structure and ground state.", "r²SCAN can give a metal moments that are too large, or that the real one lacks, and can choose the wrong order."], "caution": "Some of these results are doubtful; see the notes after them.", "values": {"sites": {"Mn": {"Vzz_1e21_V_per_m2": -0.38, "asymmetry": 0.0, "isotope": "55Mn", "quadrupole_coupling_size_MHz": 3.01, "highest_NQR_line_MHz": 0.904}, "Ni1": {"Vzz_1e21_V_per_m2": 0.85, "asymmetry": 0.0, "isotope": "61Ni", "quadrupole_coupling_size_MHz": 3.32, "highest_NQR_line_MHz": 1.66}, "Ni2": {"Vzz_1e21_V_per_m2": 1.24, "asymmetry": 0.0, "isotope": "61Ni", "quadrupole_coupling_size_MHz": 4.86, "highest_NQR_line_MHz": 2.43}, "Ni3": {"Vzz_1e21_V_per_m2": 1.36, "asymmetry": 0.0, "isotope": "61Ni", "quadrupole_coupling_size_MHz": 5.33, "highest_NQR_line_MHz": 2.66}, "Ni4": {"Vzz_1e21_V_per_m2": 1.25, "asymmetry": 0.45, "isotope": "61Ni", "quadrupole_coupling_size_MHz": 4.9, "highest_NQR_line_MHz": 2.53}, "Ni5": {"Vzz_1e21_V_per_m2": 1.54, "asymmetry": 0.16, "isotope": "61Ni", "quadrupole_coupling_size_MHz": 6.04, "highest_NQR_line_MHz": 3.03}, "Cu1": {"Vzz_1e21_V_per_m2": -0.05, "asymmetry": 0.0, "Vzz_axis": "along c", "isotope": "63Cu", "quadrupole_coupling_size_MHz": 0.259, "highest_NQR_line_MHz": 0.13}, "Cu2": {"Vzz_1e21_V_per_m2": 0.01}}}, "structure": {"cell": {"a": 3.51, "c": 14.04}, "sites": [["Mn", "1a", 0, 0, 0], ["Ni", "1c", 0.5, 0.5, 0], ["Ni", "1d", 0.5, 0.5, 0.5], ["Ni", "2h", 0.5, 0.5, 0.2514], ["Ni", "4i", 0, 0.5, 0.1276], ["Ni", "4i", 0, 0.5, 0.3761], ["Cu", "1b", 0, 0, 0.5], ["Cu", "2g", 0, 0, 0.2524]], "relaxed_in": "r²SCAN", "starting_structure": "a calculated one from the Alexandria database"}, "ground_state": {"method": "r²SCAN", "program": "our DFT code", "energy_above_hull_meV_per_atom": 42, "magnetic_order": "ferromagnetic", "kind_of_order_is_decided_in_this_method": false}, "notes_on_the_results": {"notes": ["At Cu1, a coarser mesh of k-points changes the gradient by 33%.", "At Cu2, a coarser mesh of k-points changes the gradient by 154%.", "By Löwdin's projections, Cu1's d orbitals hold 9.73 electrons, and dxy + dx²−y² − (dxz + dyz)/2 − dz² is 0.00, with z along the axis of Vzz; Cu2's d orbitals hold 9.74 electrons, and dxy + dx²−y² − (dxz + dyz)/2 − dz² is 0.00, with z along the axis of Vzz. These counts move charge from anions to cations, so they compare only between sites with like neighbours, and to about 0.03 electron. A positive imbalance makes Vzz more positive, but uneven p orbitals, which aren't counted, often outweigh it.", "The gradient at Ni1, Ni2, Ni3, Ni4 and Ni5 is less sure than the known error says. In our repeats of gradients over 0.3 × 10²¹ V/m² that passed our other checks, our DFT code's and VASP's sizes differed by over a quarter at 17 of 48 sites of Ni and 12 of 44 of Ir, against 4% of all others.", "At Mn, Ni1, Ni2, Ni3, Ni4 and Ni5, a coarser mesh of k-points may change the gradient by up to a quarter, or by 0.04 × 10²¹ V/m² where it is small.", "At Cu2 the asymmetry comes out as 0.00, with Vzz along c, and 63Cu's coupling and highest NQR line as 0.035 and 0.017 MHz. Only Vzz is given as a value, and it shows only that the gradient is near zero, since in a metal so small a one may be mostly the k-mesh's noise.", "The remaining notes are on the crystal's structure and ground state.", "The magnetic order is undecided, since the lowest states are too close to rank with confidence."]}, "run_times": {"this_property": ["Our DFT code, r²SCAN single point with electric field gradients, 2 runs (16 atoms, spin-polarised): 65 s (512 k-points) and 98 s (1,014 k-points) on 16 vCPUs (Intel Xeon).", "Our DFT code, r²SCAN single point (16 atoms, 1,200 k-points, spin-polarised): 1.8 min on 16 vCPUs (Intel Xeon).", "Together these used 72 vCPU-minutes."]}}